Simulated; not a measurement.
{"formula": "LiAgInF5", "space_group": "C2/c", "property": "band gap", "method": {"name": "HSE06, without phonons or spin–orbit coupling, but for the values that name the coupling", "program": "dft"}, "values": {"band_gap_eV": 4.1, "gap_type": "direct", "valence_top_at": "Γ", "conduction_bottom_at": "Γ", "least_direct_gap_eV": 4.1, "band_gap_with_spin_orbit_eV": 4.0}, "structure": {"cell": {"a": 6.747, "b": 9.429, "c": 7.725, "beta": 112.38}, "sites": [["Li", "4e", 0, 0.3135, 0.25], ["Ag", "4e", 0, 0.6492, 0.25], ["In", "4a", 0, 0, 0], ["F", "4e", 0, 0.9115, 0.25], ["F", "8f", 0.1195, 0.1919, 0.1274], ["F", "8f", 0.187, 0.435, 0.4258]], "relaxed_in": "r²SCAN", "starting_structure": "a calculated one from the Alexandria database"}, "ground_state": {"method": "r²SCAN", "program": "dft", "energy_above_hull_meV_per_atom": 25, "band_gap_eV": 2.57, "magnetic_order": "none"}, "notes_on_the_results": {"notes": ["The gap with spin–orbit coupling is HSE06's, less the 0.10 eV that the coupling takes from the gap in r²SCAN on this structure."], "on_the_method": {"known_error": "In our tests on ten ionic halides to which it gave 4 to 6 eV, HSE06 was 1.1 to 2.6 eV narrower than the measured band gap."}}, "run_times": {"this_property": ["HSE06 single point with band energies (16 atoms, 45 k-points, bands at 5 k-points): 16 s on 16 vCPUs (AMD EPYC).", "r²SCAN+SOC single point with band energies (16 atoms, 45 k-points, with a search for the band edges over many further k-points): 19 s on 16 vCPUs (Intel Xeon).", "Together these used 9.3 vCPU-minutes.", "Of these, the runs added for a study of the band edges with spin–orbit coupling (methods run: r²SCAN+SOC) used 5.1 vCPU-minutes.", "A calculation may also rest on runs that weren't added for it."]}}